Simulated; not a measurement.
{"formula": "CaCu2O4", "space_group": "I4_1/amd", "property": "band gap under pressure", "method": {"name": "r²SCAN, from cells of slightly less and more volume with the shape and atoms relaxed, at 0 K", "program": "dft", "known_error": "In our tests of r²SCAN on nine mostly stiff crystals without moments, the gap's dE/d ln V was on average 1.0 eV from the measured one and its dE/dP 7 meV per GPa, though a soft crystal's error per GPa can be many times that."}, "notes": ["The remaining notes are on the crystal's structure and ground state.", "In our tests on oxides and fluorides of Cu or Ag that is beyond divalent, the gap in r²SCAN was typically 45 to 65% narrower than HSE06's, which may itself be too wide."], "caution": "Some of these results are doubtful; see the notes after them.", "values": {"gap_slope_with_pressure_meV_per_GPa": -27.7, "gap_slope_with_log_volume_eV": 1.01, "least_direct_gap_slope_with_log_volume_eV": 1.41, "hydrostatic_bulk_modulus_GPa": 36.6}, "structure": {"origin_choice": 2, "cell": {"a": 5.433, "c": 12.375}, "sites": [["Ca", "4a", 0, 0.75, 0.125], ["Cu", "8d", 0, 0, 0.5], ["O", "16h", 0, 0.0276, 0.2599]], "relaxed_in": "r²SCAN", "starting_structure": "a calculated one from the Materials Project"}, "ground_state": {"method": "r²SCAN", "program": "dft", "energy_above_hull_meV_per_atom": 138, "band_gap_eV": 0.9, "magnetic_order": "none"}, "notes_on_the_results": {"notes": ["With 2% less and more volume (steps of 0.02 in ln V), and the shape and atoms relaxed, the pressure changes by +0.79 and −0.68 GPa, which is a bulk modulus of 36.6 GPa. Each 1% of volume changes a by 0.15% and c by 0.69%.", "The r²SCAN gap changes by −22 meV when squeezed and by +18 meV when stretched, so dE/d ln V is 1.01 eV and dE/dP is −27.7 meV per GPa.", "The least direct gap changes by −31 meV when squeezed and by +26 meV when stretched, so its dE/d ln V is 1.41 eV and its dE/dP is −38.6 meV per GPa.", "In this method a strain lowers the structure's energy, so it is mechanically unstable, and these results are for it with its symmetry kept.", "The remaining notes are on the crystal's structure and ground state.", "The crystal lies 138 meV per atom above another structure of this formula, one from the Materials Project in space group I4_1/a."]}, "run_times": {"this_property": ["r²SCAN relaxation in a fixed cell, 5 runs (14 atoms, 200 k-points): from 4 s (1 step) to 11 s (5 steps) on 16 vCPUs (AMD EPYC), summing to 36 s.", "r²SCAN single point with band energies, 3 runs (14 atoms, 147 k-points, bands at 42 k-points): 10 to 24 s each on 4 vCPUs (AMD EPYC), summing to 52 s.", "Together these used 13 vCPU-minutes."]}}